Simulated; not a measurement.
{"formula": "Ba2CaPd4Sb3", "space_group": "P-4m2", "property": "Mössbauer parameters", "of": {"nucleus": "121Sb"}, "method": {"name": "r²SCAN+rVV10", "program": "dft", "known_error": "In our tests its isomer shifts missed 16 measured ones by 0.5 mm/s on average, and its quadrupole couplings missed 83 measured ones of various elements, three of them Sb's, by 10% in the median."}, "notes": ["The parameters are for atoms at rest. Velocities are for the γ ray of 37.13 keV. The coupling is eQVzz, for the ground level's tabulated quadrupole moment Q of −543 mb (Stone, IAEA, INDC(NDS)-0833, 2021). A site's number counts its element's sites in the structure's order.", "The isomer shift is against InSb, from the density at the nucleus by a straight line that is fitted to the measured shifts of 16 sites. In our tests that line put InSb itself at +0.47 mm/s, and not at zero. How well it ranks similar crystals hasn't been tested.", "Spin–orbit coupling is left out, which can move the gradients at and beside Sb. In our tests it moved some heavy elements' by next to nothing, and Bi's in Bi₂Se₃ by over half."], "values": {"sites": {"Sb1": {"isomer_shift_mm_per_s": 1.64, "quadrupole_coupling_mm_per_s": -2.4, "Vzz_1e21_V_per_m2": 5.47, "asymmetry": 0, "Vzz_axis": "along c"}, "Sb2": {"isomer_shift_mm_per_s": 1.28, "quadrupole_coupling_mm_per_s": 2.18, "Vzz_1e21_V_per_m2": -4.96, "asymmetry": 0.19, "Vzz_axis": "at right angles to c"}}, "mean_isomer_shift_mm_per_s": 1.4}, "structure": {"cell": {"a": 4.704, "c": 11.11}, "sites": [["Ba", "2g", 0, 0.5, 0.2665], ["Ca", "1a", 0, 0, 0], ["Pd", "1c", 0.5, 0.5, 0.5], ["Pd", "1d", 0, 0, 0.5], ["Pd", "2g", 0, 0.5, 0.8604], ["Sb", "1b", 0.5, 0.5, 0], ["Sb", "2g", 0, 0.5, 0.6205]], "relaxed_in": "r²SCAN+rVV10", "starting_structure": "a calculated one from the Alexandria database"}, "ground_state": {"method": "r²SCAN+rVV10", "program": "dft", "energy_above_hull_meV_per_atom": 21, "magnetic_order": "none"}, "notes_on_the_results": {"notes": ["By Löwdin's projections, Sb1's valence shell holds 1.53 s and 3.80 p electrons, of which the p orbital along the axis of Vzz holds 1.21 electrons, and the two across it 1.29 each on average; Sb2's valence shell holds 1.52 s and 3.53 p electrons, of which the p orbital along the axis of Vzz holds 1.21 electrons, and the two across it 1.16 each on average. These counts move charge from anions to cations, so they compare only between sites with like neighbours, and to about 0.03 electron. In our tests an imbalance of under 0.2 electron followed the gradient poorly. In a few test crystals an s electron was worth about −19 mm/s of shift, and a p electron +1."]}, "run_times": {"this_property": ["r²SCAN+rVV10 single point with electric field gradients, 2 runs (10 atoms): 19 s (768 k-points) and 37 s (1,620 k-points) on 16 vCPUs (AMD EPYC).", "r²SCAN+rVV10 single point (10 atoms, 384 k-points): 58 s on 4 vCPUs (AMD EPYC).", "Together these used 19 vCPU-minutes."]}}